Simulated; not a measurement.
{"formula": "NaLi3Ti2O6", "space_group": "C2/m", "property": "electric field gradients and quadrupole couplings", "method": {"name": "r²SCAN", "program": "dft", "known_error": "In our tests on 74 crystals, 83 quadrupole couplings of various elements lay typically 10% from the measured ones, and within 25% four times in five, though small ones can be far off."}, "notes": ["The gradients are for atoms at rest. Vzz is the tensor's principal value of largest size. A coupling is the size of eQVzz/h, for the isotope's tabulated quadrupole moment Q (Stone, IAEA, INDC(NDS)-0833, 2021). A site's number counts its element's sites in the structure's order.", "The remaining notes are on the crystal's structure and ground state.", "In a wide-gap oxide of Ti, V, Nb, Ta, Mo or W, the gap in r²SCAN is typically 0 to 15% below the measured edge of absorption, by our tests."], "caution": "Some of these results are doubtful; see the notes after them.", "structure": {"cell": {"a": 5.096, "b": 8.9, "c": 5.327, "beta": 110.77}, "sites": [["Na", "2a", 0, 0, 0], ["Li", "2d", 0, 0.5, 0.5], ["Li", "4g", 0, 0.3367, 0], ["Ti", "4h", 0, 0.1677, 0.5], ["O", "4i", 0.2307, 0, 0.7133], ["O", "8j", 0.2405, 0.1845, 0.28]], "relaxed_in": "r²SCAN", "starting_structure": "a calculated one from the Open Quantum Materials Database"}, "values": {"sites": {"Na": {"Vzz_1e21_V_per_m2": 0.77, "asymmetry": 0.8, "Vzz_axis": "at 68° to its shortest bond (to O)", "isotope": "23Na", "quadrupole_coupling_size_MHz": 1.94, "highest_NQR_line_MHz": 1.07}, "Li1": {"Vzz_1e21_V_per_m2": -0.097, "asymmetry": 0.49, "isotope": "7Li", "quadrupole_coupling_size_MHz": 0.094, "highest_NQR_line_MHz": 0.049}, "Li2": {"Vzz_1e21_V_per_m2": 0.131, "asymmetry": 0.37, "isotope": "7Li", "quadrupole_coupling_size_MHz": 0.126, "highest_NQR_line_MHz": 0.065}, "Ti": {"Vzz_1e21_V_per_m2": 1.5, "asymmetry": 0.22, "isotope": "49Ti", "quadrupole_coupling_size_MHz": 8.98, "highest_NQR_line_MHz": 1.92}, "O1": {"Vzz_1e21_V_per_m2": 0.88, "asymmetry": 0.82, "isotope": "17O", "quadrupole_coupling_size_MHz": 0.546, "highest_NQR_line_MHz": 0.149}, "O2": {"Vzz_1e21_V_per_m2": 0.86, "asymmetry": 0.66, "isotope": "17O", "quadrupole_coupling_size_MHz": 0.531, "highest_NQR_line_MHz": 0.149}}}, "ground_state": {"method": "r²SCAN", "program": "dft", "energy_above_hull_meV_per_atom": 19, "magnetic_order": "none"}, "notes_on_the_results": {"notes": ["Where the asymmetry is near 1, Vzz's sign and axis say little."]}, "run_times": {"this_property": ["r²SCAN single point with electric field gradients (12 atoms, 360 k-points): 28 s on 4 vCPUs (Intel Xeon)."]}}